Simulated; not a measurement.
{"what": "Modifying a surface, as before an etch: added HF, on a rearranged form of hydroxylated hexagonal La₂O₃(0001), with OH", "coverage": "8 HF molecules in the cell, which is 6.7 per nm², or 8/9 for each (1×1) cell of the unreconstructed face", "series": "The coverage changes, through 1, 2, 4, 6 and 8 in the cell.", "method": "Plane-wave PAW DFT in our DFT code, with a smooth cutoff centred on 570 eV, a Γ-centred 2×2 mesh, a dipole correction, and Gaussian smearing of 0.02 eV, extrapolated to zero. Slabs and gases were relaxed in r²SCAN+rVV10. RPBE, rev-vdW-DF2 and HSE06 are single points on the r²SCAN+rVV10 structures and lattice, and of those only rev-vdW-DF2 has dispersion. The cell keeps the untreated lattice, so a modified layer can be strained. Energies have no zero-point, thermal or spin–orbit terms, and none is a barrier. Each slab's energy had a search for lower electronic states, spin-polarised ones included (a lighter one in HSE06). Each gas is the lowest of a few shapes, in each functional's own lowest spin, which needn't be the measured ground state.", "starting_surface": "La₃₆H₁₂O₆₀, over 120.3 Å². The slab was cut from the bulk crystal, with 2 layers of five planes, of which the lowest is held. Water was split on it, at places that were sought with the learned potential PET-MAD and ranked in r²SCAN+rVV10. Its top layer is an oxyhydroxide, with one OH in twelve buried. Its back is bare and relaxed. The ending has many forms. This is the lowest that a search found in this cell, and an adsorbate may bring about a lower one. All that, and any count in its name, describes the surface as it was first made. A further search with nothing added, on learned potentials and then in DFT, found a rearranged form, which is the start here. Its energy against the first, in eV a cell, is -0.18 in r²SCAN+rVV10, +0.01 in RPBE and -0.14 in rev-vdW-DF2. Back bonds broken: none. New ones: none. A real surface needn't have this form.", "search": "Basin hopping with short anneals, on the learned potentials PET-MAD-XS and PET-MAD-S (1.6), which have no spin, tried 14,668 structures, with the added atoms on the surface, in its bonds and beneath it. From the lowest, 400 more were tried on another learned potential. The lowest from a search that began on the surface as it was first made was a start and a candidate too. The lowest structures at a neighbouring coverage (after a further search) and with other added elements were also tried here, first on a learned potential. The structure shown was missed by this coverage's own search, and found by a further search from a neighbouring coverage's lowest. The surface's own atoms could move, but none was added or lost. A structure didn't count if a molecule had come off (but for a hydride that hydrogen bonds hold), if two like added atoms had bonded, if one lay among the held atoms, or if it stood over 6 Å above the starting top. DFT calculated 27 of them and relaxed 24, with PET-MAD-S choosing the optimiser's steps. The lowest in this cell needn't be the real surface's form, nor one that it can reach.", "known_errors": "This surface's values haven't been checked against measurements. On elemental metals, r²SCAN+rVV10 overbound 14 measured adatoms by a mean 12% of their bonds (0.41 eV), and RPBE erred by 5%. Against nine measured enthalpies of reactions among main-group gases, the bare electronic energies were off by a mean 2% (0.16 eV) in r²SCAN+rVV10, 8% in RPBE, 5% in rev-vdW-DF2 and 2% in HSE06. Against four of tungsten's fluorides, which also lack spin–orbit coupling, r²SCAN+rVV10 overbound by a mean 7% (0.9 eV). Removal energies haven't been checked against measurements, and aren't etch rates. They can jump by several eV between coverages, with how well the hole heals. Of about 1,600 whose remaining atoms another calculation also reached, a fifth were over 10% lower with the rest in its lowest known form. RPBE's removal energies can be far below the others'. In one test each on Si, TiN and HfO₂, relaxing the slabs in RPBE at its own volume raised them by 1, 5 and 19% (up to 0.65 eV), which closed under a fifth of that difference. A second search, twice as hard and from another seed, ended over 0.05 eV a cell above or below the first in 3 of 78 plain overlayers, and in 33 of 76 rebuilt layers. Those 33 differed by a median 3% of the mean reaction energy (0.04 eV), and four by over 10%. On the same structures and one k-point, VASP differed from our DFT code by a mean 0.7% in both 173 reaction energies (0.01 eV) and 100 removal energies (0.03 eV). Lower structures can still have been missed. A rebuilt layer's shift of levels depends on the structure that its search ended in, which all the methods share. In 76 such layers a second search moved it by a mean 22% (0.24 eV) in r²SCAN+rVV10, and by up to 2 eV, with a change of sign. It moved 78 plain overlayers' shifts by a mean 4%, and seven of those by 0.05 to 0.5 eV.", "lowest_structure_in_r²SCAN+rVV10": "Back bonds broken in the cell: 14 (3 of them to the starting surface's bridging OH, NHₓ or F). Added atoms that lie beneath a neighbour, other than H on N, O or a halogen: 4. Atoms other than H, N, O, S and halogens that lie over 1.2 Å from the starting places that they best match: 4 La (up to 2.0 Å; 2 lifted by over 1.5 Å, and at most 1.8). Still whole: 0 of the 8 HF. New bonds among the surface's own atoms: 9 La–O. These changes count from a shifted, turned or mirrored copy of the starting surface, which is nearer to this structure. New bonds to the starting surface's terminal groups aren't counted, though those can take part.", "reaction_energies_eV (negative is downhill)": [{"reaction": "HF(g) → HF(surface, split or whole)", "mean_from_the_starting_surface": {"r²SCAN+rVV10": -2.06, "RPBE": -1.46, "rev-vdW-DF2": -1.84, "HSE06": -1.8}, "methods_on_its_sign": "they agree", "mean_from_6_to_8_in_the_cell": {"r²SCAN+rVV10": -1.72, "RPBE": -1.52, "rev-vdW-DF2": -1.56, "HSE06": -1.71}}], "taking_off_an_atom": {"about": "The energy to take one atom of the surface into the gas, alone or with ligands from within 5 Å. PET-MAD-S ranked up to 12 unlike atoms that have enough within that reach, mostly with only their own and the nearest others, and DFT relaxed what the easiest of those left behind. That had no further search, so each value is an upper bound on its reaction's energy in this cell. A lone atom was taken from a modified site. Bonds and moves are net changes, since a like atom can drop into the hole. Only these products were tried.", "from_this_surface": [{"leaves_as": "LaF₃(g)", "its_unpaired_electrons_in_r²SCAN+rVV10": 0, "energy_eV": {"r²SCAN+rVV10": 5.25, "RPBE": 2.53, "rev-vdW-DF2": 4.47, "HSE06": 3.97}, "methods_on_the_sign": "they agree", "bonds_cut": {"La–O": 4, "La–F": 3}, "net_bonds_gained_by_the_rest": {"La–O": 1, "La–H": 1}, "its_ligands": "It had 3 of its 3 ligands already.", "atoms_tried": 9, "largest_move_of_the_rest_Å": 4.04}, {"leaves_as": "H₂O(g)", "its_unpaired_electrons_in_r²SCAN+rVV10": 0, "energy_eV": {"r²SCAN+rVV10": 1.52, "RPBE": 0.65, "rev-vdW-DF2": 1.29, "HSE06": 1.18}, "methods_on_the_sign": "they agree", "bonds_cut": {"La–O": 2, "O–H": 1}, "net_bonds_gained_by_the_rest": {"La–O": -1}, "its_ligands": "It had 1 of its 2 ligands, and took 1 from other atoms.", "atoms_tried": 12, "largest_move_of_the_rest_Å": 2.04, "with_the_rest_in_its_lowest_known_form": {"about": "Another calculation reached a lower structure of the remaining atoms, by taking H₂O off the surface with added HF (8 in the cell), in another structure of that surface. Getting there from this one may take several hops, which weren't calculated.", "energy_eV": {"r²SCAN+rVV10": 1.35, "RPBE": 0.76, "rev-vdW-DF2": 1.15, "HSE06": 1.12}}}]}, "the_modified_layer": {"about": "All in r²SCAN+rVV10, as means over each group. For the surface's own atoms, two numbers are the values before and after the modification. Bonds are judged by distance. A back bond joins two of the starting surface's atoms, other than H and terminal groups, and counts as broken once it's 25% longer or another atom has gone into it. ICOHP (more negative for a stronger covalent bond, and not a bond energy) and the bond order ICOBI come from our DFT code's own, still provisional projection, and compare only between bonds of the same elements. Bader's charges are left out where their basins are in doubt. Löwdin's depend on the projection, and show only trends. An H on an anion can lie near enough to La to count as bonded to it, here and in the removals, which is only a contact.", "added_atoms": [{"atoms": "3 F, bonded to 2 La", "height_over_those_Å": 1.41, "Bader_charge_e": -0.81, "Löwdin_charge_e": -0.51, "F–La": {"length_Å": 2.431, "range_Å": [2.36, 2.55], "ICOHP_eV": -3.18, "ICOBI": 0.38}}, {"atoms": "2 F, bonded to 3 La, with at least one of those over 0.6 Å above it", "height_over_those_Å": -0.67, "Bader_charge_e": -0.82, "Löwdin_charge_e": -0.46, "F–La": {"length_Å": 2.516, "range_Å": [2.47, 2.57], "ICOHP_eV": -2.41, "ICOBI": 0.27}}, {"atoms": "1 F, bonded to 1 La, with at least one of those over 0.6 Å above it", "height_over_those_Å": -2.24, "Bader_charge_e": -0.82, "Löwdin_charge_e": -0.52, "F–La": {"length_Å": 2.388, "ICOHP_eV": -3.24, "ICOBI": 0.38}}, {"atoms": "1 F, bonded to 3 La", "height_over_those_Å": 0.85, "Bader_charge_e": -0.83, "Löwdin_charge_e": -0.5, "F–La": {"length_Å": 2.554, "range_Å": [2.48, 2.68], "ICOHP_eV": -2.4, "ICOBI": 0.28}}, {"atoms": "1 F, bonded to 2 La, with at least one of those over 0.6 Å above it", "height_over_those_Å": -0.91, "Bader_charge_e": -0.81, "Löwdin_charge_e": -0.48, "F–La": {"length_Å": 2.421, "range_Å": [2.39, 2.45], "ICOHP_eV": -3.09, "ICOBI": 0.36}}, {"atoms": "6 H, bonded to 1 O", "height_over_those_Å": 0.21, "Bader_charge_e": 0.58, "Löwdin_charge_e": 0.36, "H–O": {"length_Å": 0.976, "ICOHP_eV": -9.71, "ICOBI": 0.76}}, {"atoms": "2 H, bonded to 1 La and 1 O", "height_over_those_Å": 1.27, "Bader_charge_e": 0.59, "Löwdin_charge_e": 0.35, "H–La": {"length_Å": 2.67, "ICOHP_eV": -0.24, "ICOBI": 0.01}, "H–O": {"length_Å": 0.999, "ICOHP_eV": -9.19, "ICOBI": 0.68}}], "lowest_and_highest_added_atom_over_the_starting_top_Å": [-3.66, 0.72], "mean_distance_to_the_nearest_like_added_atom_Å": {"H": 2.49, "F": 3.41}, "the_surface's_atoms": [{"atoms": "2 La, bonded to 1 F of the added atoms", "rise_Å": 0.15, "Bader_charge_e": [2.16, 2.22], "change_of_Löwdin_charge_e": 0.09, "back_bonds_an_atom": {"before": 8.0, "kept": 8.0}, "kept_back_bonds": {"to": "O", "length_Å": [2.571, 2.645], "ICOHP_eV": [-2.7, -2.35], "ICOBI": [0.38, 0.335]}}, {"atoms": "2 La, bonded to 2 F of the added atoms", "rise_Å": 1.13, "Bader_charge_e": [2.13, 2.24], "change_of_Löwdin_charge_e": 0.16, "back_bonds_an_atom": {"before": 6.5, "kept": 4.5, "broken": 2.0, "new": {"O": 0.5}}, "kept_back_bonds": {"to": "O", "length_Å": [2.495, 2.48], "ICOHP_eV": [-3.35, -3.32], "ICOBI": [0.472, 0.475]}}, {"atoms": "2 La, bonded to 3 F of the added atoms", "rise_Å": 0.73, "Bader_charge_e": [2.13, 2.26], "change_of_Löwdin_charge_e": 0.17, "back_bonds_an_atom": {"before": 6.5, "kept": 4.5, "broken": 2.0, "new": {"O": 1.0}}, "kept_back_bonds": {"to": "O", "length_Å": [2.481, 2.594], "ICOHP_eV": [-3.38, -2.6], "ICOBI": [0.473, 0.373]}}, {"atoms": "2 lifted La, bonded to 3 F of the added atoms", "rise_Å": 1.69, "Bader_charge_e": [2.17, 2.26], "change_of_Löwdin_charge_e": 0.14, "back_bonds_an_atom": {"before": 6.5, "kept": 4.5, "broken": 2.0}, "kept_back_bonds": {"to": "O", "length_Å": [2.517, 2.539], "ICOHP_eV": [-3.1, -2.91], "ICOBI": [0.42, 0.41]}}, {"atoms": "2 La, bonded to 1 H of the added atoms", "rise_Å": 0.03, "Bader_charge_e": [2.1, 2.13], "change_of_Löwdin_charge_e": 0.04, "back_bonds_an_atom": {"before": 7.0, "kept": 7.0, "new": {"O": 0.5}}, "kept_back_bonds": {"to": "O", "length_Å": [2.492, 2.517], "ICOHP_eV": [-3.18, -3.03], "ICOBI": [0.439, 0.416]}}, {"atoms": "8 O, bonded to 1 H of the added atoms", "rise_Å": -0.31, "Bader_charge_e": [-1.37, -1.35], "change_of_Löwdin_charge_e": -0.05, "back_bonds_an_atom": {"before": 4.1, "kept": 3.1, "broken": 1.0, "new": {"La": 0.6}}, "kept_back_bonds": {"to": "La", "length_Å": [2.505, 2.676], "ICOHP_eV": [-3.3, -2.03], "ICOBI": [0.471, 0.276]}}], "broken_back_bonds_in_the_cell": 14}, "levels_eV": {"about": "The edges are the highest filled and lowest empty levels on the mesh, from the vacuum over the top face. The whole slab's are often states of its untreated back, so the upper half's take only levels with a third or more of their weight above about the starting slab's middle, and can jump by 1 eV or more as a level crosses that share. They are a thin slab's, which may be surface states, and aren't the bulk's ionisation energy or electron affinity.", "edges": {"r²SCAN+rVV10": {"before": {"whole_slab": [-4.64, -0.8], "upper_half": [-4.64, -0.8]}, "after": {"whole_slab": [-5.9, -1.46], "upper_half": [-6.17, -1.46]}}, "HSE06": {"before": {"whole_slab": [-5.26, -0.8], "upper_half": [-5.26, -0.8]}, "after": {"whole_slab": [-6.58, -1.19], "upper_half": [-6.86, -1.19]}}}, "rise_of_the_vacuum_level_over_the_held_atoms'_potential": {"r²SCAN+rVV10": 1.12, "RPBE": 1.11, "rev-vdW-DF2": 1.1, "HSE06": 1.17}}, "other_structures": {"others_that_r²SCAN+rVV10_relaxed_to_within_0.01_to_0.2_eV_a_cell": 1, "some_with_other_sites_or_bonds (which needn't be the next lowest)": [{"r²SCAN+rVV10_energy_above_this_one_eV_a_cell": 0.0, "added_atoms": "4 H bonded to 1 La and 1 O; 4 H bonded to 1 O; 3 F bonded to 2 La; 3 F bonded to 3 La, with at least one of those over 0.6 Å above it; 1 F bonded to 2 La, with at least one of those over 0.6 Å above it; 1 F bonded to 3 La. Broken bonds of the surface's own: 15. New ones: 16."}, {"r²SCAN+rVV10_energy_above_this_one_eV_a_cell": 0.27, "added_atoms": "6 H bonded to 1 O; 4 F bonded to 2 La; 2 F bonded to 3 La, with at least one of those over 0.6 Å above it; 2 H bonded to 1 La and 1 O; 1 F bonded to 1 La; 1 F bonded to 4 La, with at least one of those over 0.6 Å above it. Broken bonds of the surface's own: 13. New ones: 8."}, {"r²SCAN+rVV10_energy_above_this_one_eV_a_cell": 0.31, "added_atoms": "5 H bonded to 1 O; 4 F bonded to 2 La; 2 F bonded to 3 La, with at least one of those over 0.6 Å above it; 2 H bonded to 1 La and 1 O; 1 F bonded to 3 La; 1 F bonded to 4 La, with at least one of those over 0.6 Å above it; 1 H bonded to 2 La and 1 O. Broken bonds of the surface's own: 15. New ones: 7."}]}, "structure": {"about": "Relaxed in r²SCAN+rVV10, in Cartesian Å, and without its 45 deepest atoms.", "cell": [[11.786, 0.0, 0.0], [-5.893, 10.207, 0.0], [0.0, 0.0, 32.0]], "added": ["F -1.43 5.34 15.00", "F 2.19 5.26 14.89", "F 4.58 2.73 14.62", "F 6.05 5.60 14.20", "F 0.07 2.70 11.79", "F 7.60 2.04 11.64", "F 4.25 8.94 11.60", "F 7.60 4.66 11.54", "H -1.58 4.62 11.39", "H 4.81 2.90 11.13", "H -0.16 6.21 10.83", "H 7.94 6.19 10.74", "H -5.57 9.87 10.71", "H 1.39 10.19 10.69", "H 8.93 3.62 10.68", "H 6.45 3.56 10.62"], "others": ["H 6.49 3.08 15.04", "H 3.27 7.11 14.55", "H 2.59 2.55 14.50", "O 7.25 2.84 14.49", "H 9.43 2.49 14.42", "H -0.15 7.38 14.33", "H -2.56 10.01 14.23", "H 2.74 9.76 14.13", "H 0.03 0.87 14.11", "O 1.96 2.72 13.79", "La 8.39 4.89 13.78", "O 3.68 7.31 13.70", "O 9.96 2.83 13.68", "La 0.32 4.59 13.52", "O 0.06 7.26 13.40", "O -3.54 7.18 13.38", "O -2.14 10.15 13.38", "O 0.00 0.26 13.36", "O 2.28 10.07 13.34", "La 3.89 4.70 13.31", "La 5.97 1.17 13.16", "La 6.12 7.96 12.95", "O 2.00 5.36 12.05", "O -1.48 5.39 11.98", "La 1.95 7.86 11.98", "La -2.01 8.05 11.95", "O 4.34 2.58 11.94", "La 9.87 1.17 11.93", "La 2.05 1.22 11.91", "H 6.13 5.43 11.60", "O 5.36 6.02 11.57", "O 0.03 9.61 11.50", "O -4.29 9.15 11.44", "H 1.99 3.86 10.78", "H 4.65 0.05 10.69", "H 4.16 6.59 10.63", "O 0.05 6.91 10.17", "O 9.66 3.24 10.15", "O -0.15 0.35 10.15", "O 3.82 0.10 10.12", "O 2.18 10.13 10.08", "O -3.59 6.82 10.05", "O 2.05 3.22 10.03", "O 3.54 6.96 9.97", "O 5.85 3.39 9.87", "La -3.91 9.06 8.78", "La 5.89 5.66 8.73", "La 0.02 9.06 8.70", "La 3.93 9.08 8.70", "La 1.97 5.65 8.69", "La -0.01 2.30 8.69", "La 7.82 2.22 8.67", "La 3.94 2.27 8.66", "La -1.97 5.66 8.65", "O 5.92 7.94 8.11", "O -1.95 7.94 8.05", "O 1.94 1.12 8.04", "O -0.01 4.54 8.04", "O 7.85 4.54 8.02", "O 3.94 4.57 8.01", "O 5.89 1.08 8.01", "O 9.82 1.15 8.00", "O 1.92 7.93 7.99"]}, "run_times": ["r²SCAN+rVV10 relaxation of the starting surface in our DFT code, with other functionals' single points, 2 runs (108 atoms): 783 to 1,994 s each on 16 vCPUs (AMD EPYC, Intel Xeon).", "r²SCAN+rVV10 relaxations of a gas in our DFT code, with other functionals' single points, 3 runs (2 to 4 atoms): 230 to 1,851 s each on 8 vCPUs (AMD EPYC, Intel Xeon).", "relaxations with the treatment undone, on the learned potential PET-MAD-S (1.6): 36 s on 16 vCPUs (AMD EPYC 9755).", "HSE06 single points in our DFT code, from r²SCAN+rVV10's states (108 atoms): 1,208 s on 32 vCPUs (Intel Xeon).", "basin hopping on the learned potentials PET-MAD-XS and PET-MAD-S (1.6), 5 runs (124 atoms): 3,161 to 4,982 s each on 16 vCPUs (AMD EPYC, Intel Xeon).", "random changes to structures, with no calculation, 2 runs: 7 to 9 s each on 4 vCPUs (AMD EPYC, Intel Xeon).", "relaxations with a learned potential, and not DFT, 5 runs (124 atoms): 2 to 35 s each on one shared H100.", "r²SCAN+rVV10 relaxations of a coverage's candidates in our DFT code, with other functionals' single points, 3 runs (124 atoms): 731 to 8,036 s each on 16 vCPUs (AMD EPYC, Intel Xeon, Intel Xeon Platinum 8488C).", "r²SCAN+rVV10 relaxations of the surfaces that products leave behind, in our DFT code, with other functionals' single points (120 atoms): 5,265 s on 16 vCPUs (AMD EPYC 9755).", "HSE06 single points in our DFT code, from r²SCAN+rVV10's states (124 atoms): 113 s on one H100."]}